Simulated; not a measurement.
{"reaction": "[Cu(C₃H₄N₂)₂(H₂O)₃]²⁺ ⇌ [Cu(C₃H₄N₂)₂(OH)(H₂O)₂]⁺ + H⁺", "what": "Loss of a proton from Cu(II) with 2 × imidazole, at a net charge of +2", "ligand": {"name": "imidazole", "as_a_neutral_molecule": "C₃H₄N₂", "SMILES_without_its_movable_protons,_and_with_its_donors_numbered": "c1c[n-:1]c[n:2]1"}, "about": "An equilibrium in water at 25 °C and infinite dilution, of the sort that decides what wet etches, cleans and polishes dissolve and keep in solution. A complex here has one central atom, and is given in its lowest form found, with whatever number of bound waters that has. Ions and ligands are crossed to fill series, so many of these species would really precipitate, polymerise or react further, or form too slowly to be seen, and none of that is considered.", "series": ["Loss of a proton from M(II) with 2 × imidazole, at a net charge of +2", "Loss of a proton from Cu(II) with 2 × L, at a net charge of +2", "Loss of a proton from Cu(II) with n × imidazole, at a net charge of +2", "Loss of a proton from Cu(II) with 2 × imidazole, at a net charge of q"], "method": {"solvent": "There are two models of the water, both inside a continuum. The fuller one gives each solute 12 explicit outer waters, beyond any that are bound to its centre. The other has no outer waters. The continuum has no hydrogen bonds, and hydrates small or highly charged ions too weakly, so without outer waters a reaction that neutralises charge is often too favourable by many powers of ten.", "structures": "The learned potential OrbMol-v2, with a cheap continuum and corrections from DFT, searched the number of bound waters, the donors, the protons' places, the shape and the conformation. The lowest forms were then relaxed in B3LYP-D4 by PySCF, in C-PCM water with SMD's radii, with def2-SVP on H to F, def2-TZVP on heavier atoms (less the main groups' f functions), and diffuse functions on N, chalcogens and halogens. They were ranked by their free energy in ωB97M-V, the main method, less 8 kJ/mol for each bound water, which is our estimate of its gain from outer waters. The lowest was given outer waters, as were any close second and any likely form with one or two more bound waters, which may last only among outer ones. The lowest of those was then taken, by that method and the potential's vibrations, or by DFT's own where those were in doubt. It's used in every method. The model with no outer waters uses the form from which that cluster was begun, which needn't be its own lowest. Except under its clusters, a species is described below as it is with no outer waters.", "outer_waters": "The learned potential searched about 250 arrangements of the outer waters on that form, and B3LYP-D4 relaxed the whole of the likeliest cluster in which the solute keeps its protons and ligands. Its vibrations are from one-sided differences of DFT's forces, less the potential's estimate of their anharmonic error. A solute X has the chemical potential of X(H₂O)₁₂, less that of (H₂O)₁₂ at a twelfth of the liquid's concentration. One minimum so stands for the liquid's many arrangements. Bound waters may come off as it relaxes, which leaves more than 12 outer ones, and those further ones are subtracted at water's own chemical potential. The solute's conformation isn't searched again among the waters, so it may keep an inner hydrogen bond that they would really open. A free ligand, or an ion with only water's ligands, usually has the mean of two or three independent searches. Any CCSD(T) value with outer waters is ωB97M-V's, plus what CCSD(T) changes in the reaction without them, in which each proton is for this counted as H₃O⁺ less H₂O. There is none if a species has another form among the waters.", "free_energies": "All methods share the terms for nuclear motion: a rigid rotor with B3LYP-D4's unscaled harmonic vibrations, from differences of its forces, with Grimme's free-rotor entropy for modes under about 100 cm⁻¹. Small imaginary wavenumbers, which waters' nearly free turns often give, count as real. The terms include the spin's multiplicity and the symmetry number, which for a complex and its clusters is that of its donors on the nearest ideal polyhedron, halved if it's chiral and its ligand isn't. A linear complex has the whole molecule's, if that is larger. Other forms, conformers and orbital degeneracy aren't counted. Solutes are at 1 mol/L, and water is the pure liquid.", "energies": "Final energies are single points by PySCF, in the def2-TZVPD basis with density fitting, in SMD's continuum of water at 25 °C, with SMD18's radii for Br and I and at least 2 Å for each metal. Elements past Kr have def2's scalar-relativistic core potentials, and there is no other relativity, no spin–orbit coupling and no counterpoise correction. The second continuum is C-PCM, with 1.2 times the van der Waals radii (1.32 Å for H, and at least 2.4 Å for metals) and no surface tensions. The values in a vacuum are on the same structures. There most ions with two or more negative charges don't bind their last electrons, which only the basis holds in. Open shells are unrestricted. Several fillings of the centre's open shell were tried where its levels lie close.", "water": "With outer waters, a water molecule's chemical potential is the step from (H₂O)₁₂ to (H₂O)₁₃, by the means of about 16 searches of each. Without them, it's that of one molecule in the continuum, at 55.34 mol/L.", "protons": "With outer waters, the proton's chemical potential is calculated, as the step from (H₂O)₁₂ to H⁺(H₂O)₁₂. Without them it isn't calculated: its hydration free energy is −1112.5 kJ/mol, which Tissandier and colleagues derived from measurements (as given by Kelly, Cramer and Truhlar, J. Phys. Chem. B 111, 408).", "properties": "Charges, spins and Wiberg's bond orders are of ωB97M-V's orbitals in SMD, in intrinsic atomic orbitals that are built on the free atoms' Hartree–Fock orbitals. The frontier levels are that calculation's too, where the lowest empty one is often a diffuse state, and the dipole is about the centre of mass.", "tests": "Of 464 species that were searched again with twice the starts, 13 came out over 14 kJ/mol lower with outer waters, which is 2.5 powers of ten in a constant, and 13 as much higher. The largest fall was 25 kJ/mol. Of 925 searches of outer waters on ions that had several, 1 ended over 25 kJ/mol above their middle one, or the lower of two. Such a stray is left out, but wouldn't be noticed in a complex with a ligand, which nearly always has only one. In 189 reactions with no outer waters, ωB97M-V/def2-QZVPPD was 2.9 kJ/mol from the main method on average (4.2% of their free energies' mean size). In 189 reactions with no outer waters, ωB97M-V by Psi4 was 0.9 kJ/mol from the main method on average (1.3% of their free energies' mean size).", "runs": "The runs below include those on rival forms, whose warnings needn't apply to the forms that are used."}, "results": [{"model": "with 12 outer waters", "equation": "[Cu(C₃H₄N₂)₂(H₂O)₃]²⁺ ⇌ [Cu(C₃H₄N₂)₂(OH)(H₂O)₂]⁺ + H⁺", "known_error": "Against 183 pKa values of complexes and oxoacids that were measured, or follow from measured constants, ωB97M-V's values with 12 outer waters were 1.6 powers of ten off on average (26% of their mean size), with a mean error of −0.3. The other methods' average misses were: PBE0-D3(BJ) 2.2, r²SCAN-D4 2.6, CCSD(T) 2.1 (on 81). Between like-charged cases that differ only in the ion or the ligand, the 1548 changes were off by 55% of their measured mean size, and 90% of the 1221 of a power of ten or more had the right sign. Within one oxidation state, the 563 changes were off by 80% of their measured mean size, and 85% of the 362 of a power of ten or more had the right sign. The check of ωB97M-V, whose marks were 2 powers of ten, 50% and 85%, was missed. For the 27 with this case's charges, the mean error was −0.4, with a standard deviation of 1.6. For the 11 with this ion, the mean error was −1.4, with a standard deviation of 2.6. Too few have this ligand to give an error for those.", "scatter": "Independent searches of one solute's outer waters scatter by about 6 kJ/mol, which here is a standard deviation of about 1.4 in the value.", "pKa": {"ωB97M-V": 7.4, "PBE0-D3(BJ)": 5.7, "r²SCAN-D4": 5.2}, "agreement": "The 3 methods agree in sign, and span 2.2, or 30% of ωB97M-V's value. They share the structures and the model of the water, whose errors aren't in that spread."}, {"model": "with no outer waters", "equation": "[Cu(C₃H₄N₂)₂(H₂O)₄]²⁺ ⇌ [Cu(C₃H₄N₂)₂(OH)(H₂O)₂]⁺ + H₂O + H⁺", "known_error": "Against 184 pKa values of complexes and oxoacids that were measured, or follow from measured constants, ωB97M-V's values with no outer waters were 3.7 powers of ten off on average (61% of their mean size), with a mean error of −1.6. The other methods' average misses were: PBE0-D3(BJ) 3.7, r²SCAN-D4 3.6, LC-ωPBE-D3(BJ) 3.8, CCSD(T) 4.3 (on 98). Between like-charged cases that differ only in the ion or the ligand, the 1583 changes were off by 91% of their measured mean size, and 87% of the 1256 of a power of ten or more had the right sign. Within one oxidation state, the 564 changes were off by 118% of their measured mean size, and 85% of the 363 of a power of ten or more had the right sign. The check of ωB97M-V, whose marks were 2 powers of ten, 50% and 85%, was missed. For the 27 with this case's charges, the mean error was −3.1, with a standard deviation of 2.6. For the 11 with this ion, the mean error was −0.8, with a standard deviation of 3.1. Too few have this ligand to give an error for those.", "pKa": {"ωB97M-V": 5.2, "PBE0-D3(BJ)": 7.4, "r²SCAN-D4": 5.4, "LC-ωPBE-D3(BJ)": 6.9}, "agreement": "The 4 methods agree in sign, and span 2.2, or 42% of ωB97M-V's value. They share the structures and the model of the water, whose errors aren't in that spread.", "in_another_continuum": {"ωB97M-V in C-PCM": 4.3}}], "free_energy's_parts_kJ_per_mol": {"ωB97M-V energy in a vacuum": 785.5, "ωB97M-V SMD solvation": 439.6, "the protons' cited hydration": -1112.5, "B3LYP-D4 nuclear motion, with spin and symmetry": -82.9, "total with no outer waters": 29.7, "ωB97M-V change to the model with outer waters": 12.6, "total with 12 outer waters": 42.3}, "species": [{"species": "[Cu(C₃H₄N₂)₂(H₂O)₄]²⁺", "spin": "doublet", "spins_tried": ["doublet"], "ωB97M-V_⟨S²⟩": 0.752, "coordination_number": 6, "shape": "octahedral", "opposite_each_other": ["H₂O and H₂O", "H₂O and ring N of C₃H₄N₂", "H₂O and ring N of C₃H₄N₂"], "bonds_to_the_centre": [{"donor": "ring N of C₃H₄N₂", "B3LYP-D4_lengths_Å": [1.987, 1.989], "ωB97M-V_bond_orders": [0.26, 0.26]}, {"donor": "H₂O", "B3LYP-D4_lengths_Å": [2.067, 2.076, 2.398, 2.425], "ωB97M-V_bond_orders": [0.15, 0.15, 0.06, 0.05]}], "ωB97M-V_charges_e": {"Cu": 1.39, "C₃H₄N₂, on average": 0.17, "H₂O, on average": 0.07}, "ωB97M-V_spin_on_the_centre": 0.75, "the_ligands'_movable_protons_are_on": {"ring N": 2}, "most_positive_proton": {"on": "O", "ωB97M-V_charge_e": 0.436, "B3LYP-D4_bond_length_Å": 0.972}, "ωB97M-V_levels_eV": {"highest filled": -9.327, "lowest empty": -0.547}, "ωB97M-V_dipole_D": 3.56, "ωB97M-V_SMD_solvation_energy_kJ_per_mol": -749.3, "B3LYP-D4_zero_point_energy_kJ_per_mol": 641.2, "symmetry_number": 2, "searched": {"relaxations by the learned potential": 440, "constitutions ranked by DFT": 22, "forms that DFT began to relax": 9}, "other_forms": [{"form": "[Cu(C₃H₄N₂)₂(H₂O)₃]²⁺", "spin": "doublet", "shape": "square pyramidal", "donors": {"ring N of C₃H₄N₂": 2, "H₂O": 3}, "the_ligands'_movable_protons_are_on": {"ring N": 2}, "free_energy_above_it_with_no_outer_waters_kJ_per_mol": {"ωB97M-V": 0.7, "PBE0-D3(BJ)": -2.5, "r²SCAN-D4": -0.4, "LC-ωPBE-D3(BJ)": -5.3}}], "B3LYP-D4_harmonic_wavenumbers_cm⁻¹": "28 41 46 52 62 74 80 94 98 114 119 127 147 160 162 166 174 182 198 203 226 227 265 281 300 328 352 374 386 480 503 620 622 628 648 659 664 689 691 760 761 857 864 891 892 932 933 961 965 1075 1077 1100 1102 1140 1142 1204 1207 1283 1284 1377 1379 1458 1461 1538 1543 1579 1580 1580 1582 1585 1586 3275 3277 3288 3291 3294 3296 3594 3598 3738 3742 3767 3768 3813 3817 3845 3846", "B3LYP-D4_atoms_Å": "Cu 0.000 0.000 0.000; C 2.671 1.539 2.808; C 1.938 1.615 1.651; N 1.220 0.444 1.506; C 1.511 -0.327 2.547; N 2.386 0.306 3.352; H 3.355 2.238 3.282; H 1.879 2.420 0.924; H 1.115 -1.321 2.742; C 1.969 2.401 -2.786; C 0.884 2.075 -2.013; N 1.164 0.907 -1.332; C 2.389 0.531 -1.678; N 2.901 1.414 -2.557; H 2.155 3.230 -3.464; H -0.064 2.594 -1.899; H 2.918 -0.347 -1.318; O -1.302 -0.949 1.310; O -1.378 1.930 0.508; O 0.999 -2.158 -0.308; O -1.328 -0.500 -1.503; H 2.770 -0.071 4.216; H 3.826 1.354 -2.979; H -1.931 -0.299 1.668; H -1.850 -1.633 0.892; H -0.812 2.658 0.809; H -1.828 2.283 -0.274; H 0.413 -2.785 -0.759; H 1.206 -2.586 0.538; H -1.203 0.007 -2.322; H -2.260 -0.371 -1.258", "its_clusters_with_outer_waters": [{"its_form_in_this_cluster": {"form": "[Cu(C₃H₄N₂)₂(H₂O)₃]²⁺", "spin": "doublet", "shape": "square pyramidal", "donors": {"ring N of C₃H₄N₂": 2, "H₂O": 3}, "the_ligands'_movable_protons_are_on": {"ring N": 2}}, "hydrogen_bonds_given_to_the_outer_waters": 6, "hydrogen_bonds_taken_from_them": 2, "ωB97M-V_charge_on_them_e": 0.38, "B3LYP-D4_bonds_to_the_centre_Å": {"ring N of C₃H₄N₂": [1.982, 1.992], "H₂O": [2.007, 2.038, 2.302]}, "ωB97M-V_chemical_potential_less_that_with_no_outer_waters_kJ_per_mol": -14.8}], "the_first_cluster's_B3LYP-D4_atoms_Å": "Cu 0.000 0.000 0.000; C 2.593 2.164 2.424; C 1.778 2.012 1.330; N 1.272 0.726 1.335; C 1.778 0.113 2.402; N 2.579 0.953 3.080; H 3.173 3.010 2.781; H 1.524 2.726 0.552; H 1.584 -0.914 2.699; C 1.678 1.792 -3.379; C 0.624 1.513 -2.547; N 1.079 0.721 -1.511; C 2.377 0.522 -1.707; N 2.769 1.156 -2.828; H 1.747 2.374 -4.294; H -0.414 1.821 -2.622; H 3.041 -0.054 -1.069; O -0.833 -1.170 1.446; O -1.542 1.701 0.161; O 0.482 -3.328 -1.156; O -1.120 -1.018 -1.317; H 3.099 0.721 3.947; H 3.716 1.156 -3.203; H -1.045 -0.687 2.295; H -1.635 -1.710 1.218; H -1.460 2.114 1.051; H -2.438 1.333 0.133; H -0.074 -2.521 -1.221; H 0.702 -3.394 -0.193; H -1.020 -0.906 -2.301; H -2.105 -1.027 -1.160; O -3.791 -1.161 -1.122; H -3.796 -1.805 -1.863; H -3.770 -1.720 -0.316; O 1.420 -1.551 -4.793; H 1.480 -2.150 -5.552; H 1.904 -2.013 -4.059; O 4.032 0.388 5.443; H 4.621 -0.380 5.371; H 3.477 0.195 6.215; O 0.790 -3.481 1.571; H 0.266 -2.659 1.683; H 0.140 -4.214 1.666; O -1.088 2.731 2.704; H -0.159 3.016 2.736; H -1.598 3.470 3.070; O 2.658 -2.749 -2.682; H 1.899 -3.004 -2.097; H 3.087 -3.584 -2.920; O -2.050 -4.503 -1.022; H -1.107 -4.234 -1.116; H -2.486 -4.080 -1.796; O -3.085 -2.972 -3.158; H -2.382 -2.408 -3.555; H -3.573 -3.349 -3.905; O -2.936 -2.784 0.918; H -3.283 -3.265 1.684; H -2.625 -3.475 0.275; O -1.111 -1.140 -3.975; H -0.190 -1.304 -4.318; H -1.436 -0.363 -4.455; O -1.336 0.165 3.698; H -1.290 1.112 3.429; H -2.239 0.036 4.024; O -1.007 -5.635 1.527; H -1.650 -5.704 2.249; H -1.543 -5.449 0.735"}, {"species": "[Cu(C₃H₄N₂)₂(OH)(H₂O)₂]⁺", "spin": "doublet", "spins_tried": ["doublet"], "ωB97M-V_⟨S²⟩": 0.752, "coordination_number": 5, "shape": "square pyramidal", "opposite_each_other": ["H₂O and ring N of C₃H₄N₂", "OH and ring N of C₃H₄N₂"], "bonds_to_the_centre": [{"donor": "ring N of C₃H₄N₂", "B3LYP-D4_lengths_Å": [1.999, 2.012], "ωB97M-V_bond_orders": [0.22, 0.24]}, {"donor": "OH", "B3LYP-D4_lengths_Å": [1.909], "ωB97M-V_bond_orders": [0.32]}, {"donor": "H₂O", "B3LYP-D4_lengths_Å": [2.116, 2.411], "ωB97M-V_bond_orders": [0.13, 0.05]}], "ωB97M-V_charges_e": {"Cu": 1.36, "C₃H₄N₂, on average": 0.15, "H₂O, on average": 0.06, "OH": -0.78}, "ωB97M-V_spin_on_the_centre": 0.71, "the_ligands'_movable_protons_are_on": {"ring N": 2}, "most_positive_proton": {"on": "O", "ωB97M-V_charge_e": 0.431, "B3LYP-D4_bond_length_Å": 0.971}, "ωB97M-V_levels_eV": {"highest filled": -9.212, "lowest empty": 0.022}, "ωB97M-V_dipole_D": 10.22, "ωB97M-V_SMD_solvation_energy_kJ_per_mol": -278.9, "B3LYP-D4_zero_point_energy_kJ_per_mol": 544.4, "symmetry_number": 0.5, "searched": {"relaxations by the learned potential": 220, "constitutions ranked by DFT": 16, "forms that DFT began to relax": 9}, "other_forms": [{"form": "[Cu(C₃H₄N₂)₂(OH)(H₂O)]⁺", "spin": "doublet", "shape": "square planar", "donors": {"ring N of C₃H₄N₂": 2, "H₂O": 1, "OH": 1}, "the_ligands'_movable_protons_are_on": {"ring N": 2}, "free_energy_above_it_with_no_outer_waters_kJ_per_mol": {"ωB97M-V": 2.2, "PBE0-D3(BJ)": -1.2, "r²SCAN-D4": 2.0, "LC-ωPBE-D3(BJ)": -2.7}}], "B3LYP-D4_harmonic_wavenumbers_cm⁻¹": "53i 23 39 46 58 64 81 97 115 142 156 160 178 187 212 218 232 255 259 269 299 339 439 486 560 617 620 656 662 685 692 758 763 784 857 861 888 892 932 933 958 962 1074 1076 1098 1100 1137 1140 1202 1204 1281 1282 1377 1378 1456 1458 1536 1540 1566 1570 1578 1581 3272 3275 3284 3286 3292 3294 3597 3597 3744 3767 3822 3823 3845", "B3LYP-D4_atoms_Å": "Cu 0.000 0.000 0.000; C 1.300 -3.969 -0.188; C 1.153 -2.704 -0.698; N 0.455 -1.935 0.214; C 0.187 -2.713 1.255; N 0.684 -3.948 1.045; H 1.775 -4.862 -0.583; H 1.498 -2.300 -1.645; H -0.352 -2.422 2.154; C 3.634 1.306 -1.650; C 2.263 1.246 -1.613; N 1.882 0.456 -0.547; C 2.993 0.046 0.053; N 4.069 0.543 -0.589; H 4.322 1.809 -2.323; H 1.536 1.708 -2.276; H 3.051 -0.598 0.927; O -0.801 -0.432 -2.233; O -0.577 1.818 0.087; O -1.877 -0.418 0.884; H -2.440 0.363 0.760; H -1.441 0.254 -2.479; H 0.159 2.412 -0.114; H 5.039 0.378 -0.327; H -2.358 -1.155 0.472; H 0.614 -4.730 1.694; H -1.306 -1.259 -2.268", "its_clusters_with_outer_waters": [{"hydrogen_bonds_given_to_the_outer_waters": 6, "hydrogen_bonds_taken_from_them": 4, "ωB97M-V_charge_on_them_e": 0.05, "B3LYP-D4_bonds_to_the_centre_Å": {"ring N of C₃H₄N₂": [1.994, 2.005], "OH": [1.959], "H₂O": [2.09, 2.404]}, "ωB97M-V_chemical_potential_less_that_with_no_outer_waters_kJ_per_mol": -18.3}], "the_first_cluster's_B3LYP-D4_atoms_Å": "Cu 0.000 0.000 0.000; C 2.144 -3.572 -0.336; C 1.732 -2.352 -0.812; N 0.978 -1.730 0.163; C 0.941 -2.554 1.205; N 1.635 -3.675 0.939; H 2.741 -4.360 -0.788; H 1.919 -1.888 -1.776; H 0.430 -2.372 2.146; C 2.961 2.322 -1.845; C 1.655 1.954 -1.634; N 1.624 0.970 -0.665; C 2.883 0.751 -0.298; N 3.716 1.551 -0.990; H 3.408 3.050 -2.516; H 0.750 2.321 -2.111; H 3.215 0.033 0.447; O -0.719 -0.675 -2.192; O -1.088 1.628 0.073; O -1.557 -0.882 1.079; H -1.900 -0.166 1.661; H -1.525 -0.128 -2.303; H -0.562 2.420 -0.104; H 4.748 1.576 -0.893; H -2.318 -1.074 0.459; H 1.718 -4.473 1.598; H -1.039 -1.596 -2.051; O -3.600 -1.332 -0.594; H -4.413 -1.360 -0.039; H -3.569 -0.461 -1.053; O -4.257 -4.104 1.347; H -3.902 -4.256 0.458; H -4.829 -3.307 1.258; O -2.347 -2.858 2.909; H -2.988 -3.372 2.359; H -1.901 -2.267 2.265; O -2.874 1.026 -1.754; H -3.291 1.783 -2.191; H -2.236 1.392 -1.063; O -5.571 -1.660 1.265; H -6.516 -1.450 1.275; H -5.166 -1.212 2.055; O 6.541 1.647 -0.789; H 6.959 0.776 -0.887; H 6.868 1.977 0.064; O 1.332 -0.365 -4.015; H 1.876 0.338 -3.627; H 0.592 -0.475 -3.373; O -1.783 -3.172 -1.520; H -1.260 -3.438 -0.748; H -2.531 -2.650 -1.148; O -4.142 -0.642 3.335; H -3.619 0.109 2.986; H -3.513 -1.397 3.335; O 1.482 -5.678 2.906; H 0.738 -5.264 3.413; H 2.223 -5.712 3.529; O -0.570 -4.453 4.246; H -1.218 -3.898 3.741; H -1.113 -5.047 4.786; O -2.440 1.447 2.301; H -1.918 1.675 1.466; H -1.893 1.756 3.040"}], "run_times": ["a search by a learned potential (OrbMol-v2, with a cheap continuum), with single points and forces by B3LYP-D4 in C-PCM water in PySCF, 3 runs (30 to 31 atoms): 470 to 810 s each on 16 vCPUs (AMD EPYC, Intel Xeon).", "relaxation of the likeliest forms by B3LYP-D4 in C-PCM water, in PySCF, 2 runs (30 to 31 atoms): 1,425 to 1,842 s each on 16 vCPUs (AMD EPYC).", "a search by a learned potential (OrbMol-v2, with a cheap continuum), with single points by B3LYP-D4 in C-PCM water in PySCF (3 atoms): 18 s on 8 vCPUs (AMD EPYC).", "relaxation of the likeliest forms by B3LYP-D4 in C-PCM water, in PySCF (3 atoms): 17 s on 4 vCPUs (AMD EPYC).", "vibrations by B3LYP-D4 in C-PCM water, in PySCF (3 atoms): 5 s on 4 vCPUs (AMD EPYC).", "def2-TZVPD single points in PySCF, in four functionals in SMD water, and in ωB97M-V also in C-PCM and a vacuum, 4 runs (3 to 25 atoms): 11 to 1,949 s each on 4 vCPUs (AMD EPYC, Intel Xeon).", "def2-TZVPD single points in PySCF, in four functionals in SMD water, and in ωB97M-V also in C-PCM and a vacuum, 5 runs (27 to 31 atoms): 1,081 to 1,803 s each on 8 vCPUs (AMD EPYC, Intel Xeon).", "vibrations by B3LYP-D4 in C-PCM water, in PySCF, 2 runs (28 to 31 atoms): 1,214 to 1,422 s each on 32 vCPUs (AMD EPYC, Intel Xeon).", "a search of outer waters by a learned potential (OrbMol-v2, with a cheap continuum), 4 runs (63 to 67 atoms): 1,280 to 1,570 s each on 32 vCPUs (AMD EPYC, Intel Xeon).", "relaxation with outer waters by B3LYP-D4 in C-PCM water, in PySCF, 4 runs (63 to 67 atoms): 1,359 to 3,254 s each on 32 vCPUs (AMD EPYC, Intel Xeon).", "def2-TZVPD single points in PySCF, in three functionals in SMD water, 4 runs (63 to 67 atoms): 1,658 to 2,511 s each on 32 vCPUs (AMD EPYC, Intel Xeon).", "vibrations with outer waters by B3LYP-D4 in C-PCM water, in PySCF, 11 runs (63 to 67 atoms): 2,905 to 5,099 s each on 32 vCPUs (AMD EPYC, Intel Xeon).", "vibrations by B3LYP-D4 in C-PCM water, in PySCF, 2 runs (24 to 27 atoms): 1,160 to 1,218 s each on 16 vCPUs (AMD EPYC).", "a search for forms with more bound waters by a learned potential (OrbMol-v2, with a cheap continuum), with single points by B3LYP-D4 in C-PCM water in PySCF (30 atoms): 218 s on 8 vCPUs (AMD EPYC)."]}